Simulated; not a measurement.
{"formula": "Fr2WBr6", "space_group": "Fm-3m", "property": "refractive index and optical absorption", "method": {"name": "r²SCAN+U+rVV10 by independent particles, moved to HSE06's gap, without excitons, local fields, phonons or spin–orbit coupling", "program": "dft", "known_error": "We have no test on magnets, and in our tests on 54 other crystals with direct gaps over 1.2 eV, it missed the refractive index measured below the gap by 3% on average."}, "notes": ["In a magnet one shift for all transitions is crude, and those within an ion's own shell, which colour many such crystals, are missing. Its magnetic order, with its orbitals, has less symmetry than the given structure, and so adds to any difference between polarisations. Domains, or warmth, would average that part out. If p, d or f levels of W form a band edge, spin–orbit coupling mixes them, which can brighten a weak or forbidden transition, though not one that parity forbids, and can shrink the spread between polarisations.", "Spin–orbit coupling, which is left out, may change the gap and this spectrum.", "The onsets share the error of HSE06's gap. In our one test on a magnet of a 4d or 5d metal HSE06's gap was about 2 eV wider than the measured one, and in 44 magnetic insulators of 3d metals it missed by 0.7 eV on average.", "The remaining notes are on the crystal's structure and ground state.", "Nearly all the compounds of Fr from which the hull is built are copies of like elements' compounds, so a missing competing phase is likelier than usual.", "The magnetic orders were compared without spin–orbit coupling, which is strong on W, and can change which is lowest.", "r²SCAN+U+rVV10 can choose the wrong magnetic order, or give one to a crystal that really has none."], "caution": "Some of these results are doubtful; see the notes after them.", "structure": {"cell": {"a": 10.802}, "sites": [["Fr", "8c", 0.25, 0.25, 0.25], ["W", "4a", 0, 0, 0], ["Br", "24e", 0.2372, 0, 0]], "relaxed_in": "r²SCAN+U+rVV10 (U = 3 eV on W)", "starting_structure": "a guess, made by putting other elements into another crystal's structure, with its cell estimated from like compounds, by learned potentials and a fit to DFT's volumes"}, "values": {"refractive_index_at_long_wavelengths": 2.05, "electronic_permittivity": 4.21, "refractive_index_at_589_nm": 2.33, "abbe_number": null, "onset_of_direct_absorption_at_1_per_μm_eV": 1.46, "onset_above_band_gap_eV": 0.15, "onset_of_direct_absorption_at_10_per_μm_eV": 3.91, "direct_absorption_at_589_nm_per_μm": 4.2, "efficiency_of_an_ideal_solar_cell_0.5_μm_thick_by_direct_absorption_percent": 19.7}, "ground_state": {"method": "r²SCAN+U+rVV10", "program": "dft", "energy_above_hull_meV_per_atom": 0, "magnetic_order": "antiferromagnetic"}, "notes_on_the_results": {"notes": ["Every transition is moved down by 0.27 eV, which makes the least direct gap 1.36 eV, as in HSE06. The band gap in HSE06 is 1.30 eV, and without phonons nothing is absorbed between the two.", "The transition across r²SCAN+U+rVV10's least direct gap is forbidden or nearly so: its Kane energy 2|p|²/m is under 0.01 eV. The first transition at that point whose mean Kane energy is 1 eV or more lies 2.90 eV higher.", "Some polarisation reaches 1 per μm at 1.43 eV, but from 1.66 to 2.00 eV none does, and only at 2.03 eV do they all. In between, the strongest absorption falls back to 0.00 per μm, at 1.75 eV.", "Up to 8 eV, the mean ε₂, smoothed by 0.1 eV, has peaks of 0.35 at 1.5 eV, 1.1 at 2.3 eV, 1.2 at 2.7 eV and 3.1 at 4.7 eV.", "Light of 589 nm lies above the direct gap, so the index there is the real part of a complex one, which we haven't tested and which can change fast with the wavelength. The mean index rises by 0.0550 from 656 to 486 nm, for an Abbe number of 24.1, which doesn't count, since the crystal absorbs at or near those wavelengths.", "Sunlight (AM1.5G) offers 35.7 mA/cm² above the band gap of 1.30 eV, of which a film 500 nm thick on a mirror, with no reflection at its front, absorbs 21.5 by direct transitions. With only the radiative loss of a perfect absorber with that gap, a film's efficiency would be 19.7%.", "The order of its spins splits polarisations that the given structure makes alike, so the spread of the onsets is unsure, and the birefringence may owe something to that order.", "A weaker band lies below the main absorption, and the onset at 1 per μm may be either's.", "The remaining notes are on the crystal's structure and ground state.", "The spins lie 7.6 Å or more apart and hardly couple, so they would be paramagnetic at all but the lowest temperatures.", "The gap in r²SCAN+U+rVV10 may be too narrow, but a U on Mo or W can also open a gap in a crystal that is really a metal."]}, "run_times": {"this_property": ["HSE06 single point with band energies, 2 runs (18 atoms, 9 k-points, bands at 3 k-points, spin-polarised): 27 to 43 s each on 32 vCPUs (Intel Xeon).", "PBEsol+U single point, 3 runs (18 atoms, 4 k-points, spin-polarised): 18 to 63 s each on 4 vCPUs (Intel Xeon), summing to 1.7 min.", "PBEsol+U search for the lowest filling of the orbitals (18 atoms, 4 k-points, spin-polarised, light settings): 6.0 min on 4 vCPUs (Intel Xeon).", "r²SCAN+U+rVV10 single point with independent-particle optics, 2 runs (18 atoms, 64 k-points, spin-polarised): 51 s (1 k-point for the optics, 47 empty bands) and 38 min (117 empty bands, k·p interpolation between the k-points) on 16 vCPUs (Intel Xeon).", "Together these used 11 vCPU-hours."]}}